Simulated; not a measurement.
{"formula": "RbK2ZnH5", "space_group": "I4/mcm", "property": "electric field gradients and quadrupole couplings", "method": {"name": "r²SCAN", "program": "dft", "known_error": "In our tests on 74 crystals, 83 quadrupole couplings of various elements lay typically 10% from the measured ones, and within 25% four times in five, though small ones can be far off."}, "notes": ["The gradients are for atoms at rest. Vzz is the tensor's principal value of largest size. A coupling is the size of eQVzz/h, for the isotope's tabulated quadrupole moment Q (Stone, IAEA, INDC(NDS)-0833, 2021). A site's number counts its element's sites in the structure's order.", "Our tests had no ²H.", "The remaining notes are on the crystal's structure and ground state.", "The gap in r²SCAN is typically 20 to 30% too narrow, by our tests."], "structure": {"cell": {"a": 7.545, "c": 11.351}, "sites": [["Rb", "4a", 0, 0, 0.25], ["K", "8h", 0.1785, 0.6785, 0], ["Zn", "4b", 0, 0.5, 0.25], ["H", "4c", 0, 0, 0], ["H", "16l", 0.1232, 0.6232, 0.3375]], "relaxed_in": "r²SCAN", "starting_structure": "a calculated one from the Alexandria database"}, "values": {"sites": {"Rb": {"Vzz_1e21_V_per_m2": -3.43, "asymmetry": 0.0, "isotope": "87Rb", "quadrupole_coupling_size_MHz": 11.1, "highest_NQR_line_MHz": 5.53}, "K": {"Vzz_1e21_V_per_m2": -1.53, "asymmetry": 0.18, "isotope": "39K", "quadrupole_coupling_size_MHz": 2.23, "highest_NQR_line_MHz": 1.12}, "Zn": {"Vzz_1e21_V_per_m2": -1.12, "asymmetry": 0.0, "Vzz_axis": "along c", "isotope": "67Zn", "quadrupole_coupling_size_MHz": 3.3, "highest_NQR_line_MHz": 0.991}, "H1": {"Vzz_1e21_V_per_m2": 0.007, "asymmetry": 0.0, "isotope": "2H", "quadrupole_coupling_size_MHz": 0.0005, "highest_NQR_line_MHz": 0.0003}, "H2": {"Vzz_1e21_V_per_m2": 0.72, "asymmetry": 0.02, "isotope": "2H", "quadrupole_coupling_size_MHz": 0.05, "highest_NQR_line_MHz": 0.038}}}, "ground_state": {"method": "r²SCAN", "program": "dft", "energy_above_hull_meV_per_atom": 0, "magnetic_order": "none"}, "run_times": {"this_property": ["r²SCAN single point with electric field gradients (18 atoms, 5×5×5 k-mesh): 12 s on 4 vCPUs (Intel Xeon)."]}}